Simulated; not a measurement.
{"formula": "Y2MgCoO6", "space_group": "R-3", "property": "refractive index and optical absorption", "method": {"name": "r²SCAN+U by independent particles, moved to HSE06's gap, without excitons, local fields, phonons or spin–orbit coupling", "program": "dft", "known_error": "We have no test on magnets, and in our tests on 54 other crystals with direct gaps over 1.2 eV, it missed the refractive index measured below the gap by 3% on average."}, "notes": ["In a magnet one shift for all transitions is crude, and those within an ion's own shell, which colour many such crystals, are missing.", "The onsets share the error of HSE06's gap. In our tests on 44 magnetic insulators of 3d metals, HSE06 missed the measured gap, mostly an edge of absorption, by 0.7 eV on average, and was usually too wide.", "The remaining notes are on the crystal's structure and ground state.", "In our tests on oxides, the gap in r²SCAN with a U missed measured ones by 0.5 eV on average, and was about as often too wide as too narrow.", "r²SCAN+U can choose the wrong magnetic order, or give one to a crystal that really has none."], "structure": {"cell": {"a": 5.401, "c": 12.645}, "sites": [["Y", "6c", 0, 0, 0.2568], ["Mg", "3a", 0, 0, 0], ["Co", "3b", 0, 0, 0.5], ["O", "18f", 0.02, 0.4229, 0.2499]], "relaxed_in": "r²SCAN+U (U = 2.3 eV on Co)", "starting_structure": "a calculated one from the Alexandria database"}, "values": {"refractive_index_at_long_wavelengths": 2.28, "electronic_permittivity": 5.21, "refractive_index_at_589_nm": 2.43, "refractive_index_at_589_nm_by_polarisation": {"across c": 2.43, "along c": 2.42}, "birefringence_at_long_wavelengths": 0.029, "birefringence_at_589_nm": 0.008, "abbe_number": null, "onset_of_direct_absorption_at_1_per_μm_eV": 2.79, "onset_above_band_gap_eV": 0.09, "onset_of_direct_absorption_at_10_per_μm_eV": 3.13, "direct_absorption_at_589_nm_per_μm": 0, "efficiency_of_an_ideal_solar_cell_0.5_μm_thick_by_direct_absorption_percent": 7.2}, "ground_state": {"method": "r²SCAN+U", "program": "dft", "energy_above_hull_meV_per_atom": 59, "magnetic_order": "antiferromagnetic"}, "notes_on_the_results": {"notes": ["Every transition is moved up by 0.96 eV, which makes the least direct gap 2.70 eV, as in HSE06. That is also its band gap.", "The transition across r²SCAN+U's least direct gap is weak: its Kane energy 2|p|²/m is 0.10 eV, as a mean over polarisations (0.00 across c and 0.29 along c). The first transition at that point whose mean Kane energy is 1 eV or more lies 1.99 eV higher.", "Some polarisation reaches 1 per μm at 2.72 eV, and at 3.00 eV all of them do, a spread of 0.28 eV. By axis, it is first reached at 3.00 eV across c and 2.72 eV along c.", "Up to 10 eV, the mean ε₂, smoothed by 0.1 eV, has peaks of 2.0 at 3.2 eV, 6.0 at 4.6 eV, 3.1 at 6.5 eV and 5.8 at 9.2 eV.", "The mean index rises by 0.1527 from 656 to 486 nm, for an Abbe number of 9.4, which doesn't count, since the crystal absorbs at or near those wavelengths.", "Sunlight (AM1.5G) offers 4.0 mA/cm² above the band gap of 2.70 eV, of which a film 500 nm thick on a mirror, with no reflection at its front, absorbs 3.3. With only the radiative loss of a perfect absorber with that gap, a film's efficiency would be 7.2%."]}, "run_times": {"this_property": ["HSE06 single point (20 atoms, 32 k-points, spin-polarised): 32 s on 16 vCPUs (AMD EPYC).", "r²SCAN+U single point with independent-particle optics (20 atoms, 242 k-points, 121-point k-mesh for the optics, 166 bands, k·p interpolation between the k-points, spin-polarised): 42 s on 16 vCPUs (Intel Xeon).", "r²SCAN+U single point with independent-particle optics (20 atoms, 242 k-points, 1 k-point for the optics, 57 empty bands, spin-polarised): 26 s on 16 vCPUs (AMD EPYC).", "Together these used 27 vCPU-minutes."]}}